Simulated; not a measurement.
{"series": "dissociative adsorption, as the crystal changes (reaction: PH₃(g) → PH₂* + H*; face: (001)-2×1; cover of the other sites: none; site: the two atoms of one dimer)", "what_changes": "the crystal", "about": "These values are gathered from the members' own records, and the series may have further members that aren't given here. A pair of members is compared in the methods that have both. The methods disagree on it if two put it in opposite orders, each by more than any stated margin, and it's otherwise too close to tell if one is within that margin. Signs are counted likewise. A percentage is null where the mean size is within the margin. Agreement between methods doesn't show that they're right.", "quantities": [{"quantity": "the barrier from the lowest earlier minimum on the surface to the saddle, in eV", "methods_and_checks": ["Plane-wave PAW DFT on slabs in the DFT code, with no zero-point terms. A learned potential proposed the structures, r²SCAN+rVV10 converged them, and any other method is a single point on those. This sort of step missed our check against measurements. Against 3 measured activation energies of hydrides' and HCl's sticking on Si(001) and Ge(001), with zero-point terms added and the lowest of our mechanisms for each, r²SCAN+rVV10 was off by 0.33 eV on average (98% of their mean size), and too low in each. On the same structures the error was 0.26 eV (77%) in HSE06-D3(BJ), 0.21 eV (62%) in rev-vdW-DF2, 0.19 eV (57%) in RPBE. An apparent activation energy of sticking is only a rough measure of the saddle's energy from the gas. RPBE has no dispersion term, so can put a state that dispersion binds, as it does a large adsorbed molecule, far too high. The methods' agreement is therefore also counted without it."], "members": [{"member": "Ge, at the two atoms of one dimer (bare Ge and bare Ge)", "r²SCAN+rVV10": 0.85, "HSE06-D3(BJ)": 0.97, "rev-vdW-DF2": 0.88, "RPBE": 0.87}, {"member": "Si, at the two atoms of one dimer (bare Si and bare Si)", "r²SCAN+rVV10": 0.71, "HSE06-D3(BJ)": 0.79, "rev-vdW-DF2": 0.69, "RPBE": 0.67}, {"member": "Si₀.₂₅Ge₀.₇₅, at the two atoms of one dimer (bare Si and bare Si)", "note": "Its own record lists a doubt.", "r²SCAN+rVV10": 0.79, "HSE06-D3(BJ)": 0.84, "rev-vdW-DF2": 0.76, "RPBE": 0.72}, {"member": "Si₀.₅Ge₀.₅, at the two atoms of one dimer (bare Si and bare Si)", "r²SCAN+rVV10": 0.84, "HSE06-D3(BJ)": 0.92, "rev-vdW-DF2": 0.84, "RPBE": 0.8}, {"member": "Si₀.₇₅Ge₀.₂₅, at the two atoms of one dimer (bare Si and bare Si)", "r²SCAN+rVV10": 0.87, "HSE06-D3(BJ)": 0.95, "rev-vdW-DF2": 0.85, "RPBE": 0.8}], "agreement": {"margin": 0.03, "all methods but RPBE": {"on_each_member's_sign": {"agree": 5, "disagree": 0}, "on_each_pair's_order": {"agree": 7, "disagree": 0, "too_close_to_tell": 3}}, "all methods": {"on_each_member's_sign": {"agree": 5, "disagree": 0}, "on_each_pair's_order": {"agree": 7, "disagree": 0, "too_close_to_tell": 3}}, "HSE06-D3(BJ) against r²SCAN+rVV10": {"on_each_member's_sign": {"agree": 5, "disagree": 0}, "on_each_pair's_order": {"agree": 7, "disagree": 0, "too_close_to_tell": 3}, "mean_difference": 0.082, "mean_absolute_difference_as_percent_of_the_mean_size": 10.1, "mean_absolute_difference_in_changes_between_members_as_percent_of_their_mean_size": 36.8}, "rev-vdW-DF2 against r²SCAN+rVV10": {"on_each_member's_sign": {"agree": 5, "disagree": 0}, "on_each_pair's_order": {"agree": 7, "disagree": 0, "too_close_to_tell": 3}, "mean_difference": -0.008, "mean_absolute_difference_as_percent_of_the_mean_size": 2.5, "mean_absolute_difference_in_changes_between_members_as_percent_of_their_mean_size": 36.8}, "RPBE against r²SCAN+rVV10": {"on_each_member's_sign": {"agree": 5, "disagree": 0}, "on_each_pair's_order": {"agree": 7, "disagree": 0, "too_close_to_tell": 3}, "mean_difference": -0.04, "mean_absolute_difference_as_percent_of_the_mean_size": 5.9, "mean_absolute_difference_in_changes_between_members_as_percent_of_their_mean_size": 55.3}}}, {"quantity": "the largest rise on the whole way from the reactants to the products, any desorption included, in eV", "methods_and_checks": ["Plane-wave PAW DFT on slabs in the DFT code, with no zero-point terms. A learned potential proposed the structures, r²SCAN+rVV10 converged them, and any other method is a single point on those. This sort of step missed our check against measurements. Against 3 measured activation energies of hydrides' and HCl's sticking on Si(001) and Ge(001), with zero-point terms added and the lowest of our mechanisms for each, r²SCAN+rVV10 was off by 0.33 eV on average (98% of their mean size), and too low in each. On the same structures the error was 0.26 eV (77%) in HSE06-D3(BJ), 0.21 eV (62%) in rev-vdW-DF2, 0.19 eV (57%) in RPBE. An apparent activation energy of sticking is only a rough measure of the saddle's energy from the gas. RPBE has no dispersion term, so can put a state that dispersion binds, as it does a large adsorbed molecule, far too high. The methods' agreement is therefore also counted without it."], "members": [{"member": "Ge, at the two atoms of one dimer (bare Ge and bare Ge)", "r²SCAN+rVV10": 0.85, "HSE06-D3(BJ)": 0.97, "rev-vdW-DF2": 0.88, "RPBE": 0.87}, {"member": "Si, at the two atoms of one dimer (bare Si and bare Si)", "r²SCAN+rVV10": 0.71, "HSE06-D3(BJ)": 0.79, "rev-vdW-DF2": 0.69, "RPBE": 0.67}, {"member": "Si₀.₂₅Ge₀.₇₅, at the two atoms of one dimer (bare Si and bare Si)", "note": "Its own record lists a doubt.", "r²SCAN+rVV10": 0.79, "HSE06-D3(BJ)": 0.84, "rev-vdW-DF2": 0.76, "RPBE": 0.72}, {"member": "Si₀.₅Ge₀.₅, at the two atoms of one dimer (bare Si and bare Si)", "r²SCAN+rVV10": 0.84, "HSE06-D3(BJ)": 0.92, "rev-vdW-DF2": 0.84, "RPBE": 0.8}, {"member": "Si₀.₇₅Ge₀.₂₅, at the two atoms of one dimer (bare Si and bare Si)", "r²SCAN+rVV10": 0.87, "HSE06-D3(BJ)": 0.95, "rev-vdW-DF2": 0.85, "RPBE": 0.8}], "agreement": {"margin": 0.03, "all methods but RPBE": {"on_each_member's_sign": {"agree": 5, "disagree": 0}, "on_each_pair's_order": {"agree": 7, "disagree": 0, "too_close_to_tell": 3}}, "all methods": {"on_each_member's_sign": {"agree": 5, "disagree": 0}, "on_each_pair's_order": {"agree": 7, "disagree": 0, "too_close_to_tell": 3}}, "HSE06-D3(BJ) against r²SCAN+rVV10": {"on_each_member's_sign": {"agree": 5, "disagree": 0}, "on_each_pair's_order": {"agree": 7, "disagree": 0, "too_close_to_tell": 3}, "mean_difference": 0.082, "mean_absolute_difference_as_percent_of_the_mean_size": 10.1, "mean_absolute_difference_in_changes_between_members_as_percent_of_their_mean_size": 36.8}, "rev-vdW-DF2 against r²SCAN+rVV10": {"on_each_member's_sign": {"agree": 5, "disagree": 0}, "on_each_pair's_order": {"agree": 7, "disagree": 0, "too_close_to_tell": 3}, "mean_difference": -0.008, "mean_absolute_difference_as_percent_of_the_mean_size": 2.5, "mean_absolute_difference_in_changes_between_members_as_percent_of_their_mean_size": 36.8}, "RPBE against r²SCAN+rVV10": {"on_each_member's_sign": {"agree": 5, "disagree": 0}, "on_each_pair's_order": {"agree": 7, "disagree": 0, "too_close_to_tell": 3}, "mean_difference": -0.04, "mean_absolute_difference_as_percent_of_the_mean_size": 5.9, "mean_absolute_difference_in_changes_between_members_as_percent_of_their_mean_size": 55.3}}}, {"quantity": "the saddle's energy from the gas, in eV", "methods_and_checks": ["Plane-wave PAW DFT on slabs in the DFT code, with no zero-point terms. A learned potential proposed the structures, r²SCAN+rVV10 converged them, and any other method is a single point on those. This sort of step missed our check against measurements. Against 3 measured activation energies of hydrides' and HCl's sticking on Si(001) and Ge(001), with zero-point terms added and the lowest of our mechanisms for each, r²SCAN+rVV10 was off by 0.33 eV on average (98% of their mean size), and too low in each. On the same structures the error was 0.26 eV (77%) in HSE06-D3(BJ), 0.21 eV (62%) in rev-vdW-DF2, 0.19 eV (57%) in RPBE. An apparent activation energy of sticking is only a rough measure of the saddle's energy from the gas. RPBE has no dispersion term, so can put a state that dispersion binds, as it does a large adsorbed molecule, far too high. The methods' agreement is therefore also counted without it."], "members": [{"member": "Ge, at the two atoms of one dimer (bare Ge and bare Ge)", "r²SCAN+rVV10": -0.19, "HSE06-D3(BJ)": -0.16, "rev-vdW-DF2": 0.06, "RPBE": 0.47}, {"member": "Si, at the two atoms of one dimer (bare Si and bare Si)", "r²SCAN+rVV10": -0.59, "HSE06-D3(BJ)": -0.63, "rev-vdW-DF2": -0.45, "RPBE": -0.04}, {"member": "Si₀.₂₅Ge₀.₇₅, at the two atoms of one dimer (bare Si and bare Si)", "note": "Its own record lists a doubt.", "r²SCAN+rVV10": -0.53, "HSE06-D3(BJ)": -0.56, "rev-vdW-DF2": -0.35, "RPBE": 0.03}, {"member": "Si₀.₅Ge₀.₅, at the two atoms of one dimer (bare Si and bare Si)", "r²SCAN+rVV10": -0.53, "HSE06-D3(BJ)": -0.56, "rev-vdW-DF2": -0.35, "RPBE": 0.05}, {"member": "Si₀.₇₅Ge₀.₂₅, at the two atoms of one dimer (bare Si and bare Si)", "r²SCAN+rVV10": -0.54, "HSE06-D3(BJ)": -0.57, "rev-vdW-DF2": -0.38, "RPBE": 0.02}], "agreement": {"margin": 0.03, "all methods but RPBE": {"on_each_member's_sign": {"agree": 4, "disagree": 1}, "on_each_pair's_order": {"agree": 7, "disagree": 0, "too_close_to_tell": 3}}, "all methods": {"on_each_member's_sign": {"agree": 1, "disagree": 2, "too_close_to_tell": 2}, "on_each_pair's_order": {"agree": 7, "disagree": 0, "too_close_to_tell": 3}}, "HSE06-D3(BJ) against r²SCAN+rVV10": {"on_each_member's_sign": {"agree": 5, "disagree": 0}, "on_each_pair's_order": {"agree": 7, "disagree": 0, "too_close_to_tell": 3}, "mean_difference": -0.02, "mean_absolute_difference_as_percent_of_the_mean_size": 6.7, "mean_absolute_difference_in_changes_between_members_as_percent_of_their_mean_size": 17.3}, "rev-vdW-DF2 against r²SCAN+rVV10": {"on_each_member's_sign": {"agree": 4, "disagree": 1}, "on_each_pair's_order": {"agree": 7, "disagree": 0, "too_close_to_tell": 3}, "mean_difference": 0.182, "mean_absolute_difference_as_percent_of_the_mean_size": 38.2, "mean_absolute_difference_in_changes_between_members_as_percent_of_their_mean_size": 29.6}, "RPBE against r²SCAN+rVV10": {"on_each_member's_sign": {"agree": 1, "disagree": 2, "too_close_to_tell": 2}, "on_each_pair's_order": {"agree": 7, "disagree": 0, "too_close_to_tell": 3}, "mean_difference": 0.582, "mean_absolute_difference_as_percent_of_the_mean_size": 122.3, "mean_absolute_difference_in_changes_between_members_as_percent_of_their_mean_size": 29.6}}}, {"quantity": "the adsorption energy, in eV", "methods_and_checks": ["Plane-wave PAW DFT on slabs in the DFT code, with no zero-point terms. A learned potential proposed the structures, r²SCAN+rVV10 converged them, and any other method is a single point on those. This sort of step missed our check against measurements. Against 3 measured activation energies of hydrides' and HCl's sticking on Si(001) and Ge(001), with zero-point terms added and the lowest of our mechanisms for each, r²SCAN+rVV10 was off by 0.33 eV on average (98% of their mean size), and too low in each. On the same structures the error was 0.26 eV (77%) in HSE06-D3(BJ), 0.21 eV (62%) in rev-vdW-DF2, 0.19 eV (57%) in RPBE. An apparent activation energy of sticking is only a rough measure of the saddle's energy from the gas. RPBE has no dispersion term, so can put a state that dispersion binds, as it does a large adsorbed molecule, far too high. The methods' agreement is therefore also counted without it."], "members": [{"member": "Ge, at the two atoms of one dimer (bare Ge and bare Ge)", "r²SCAN+rVV10": -1.04, "HSE06-D3(BJ)": -1.13, "rev-vdW-DF2": -0.83, "RPBE": -0.4}, {"member": "Si, at the two atoms of one dimer (bare Si and bare Si)", "r²SCAN+rVV10": -1.3, "HSE06-D3(BJ)": -1.42, "rev-vdW-DF2": -1.14, "RPBE": -0.71}, {"member": "Si₀.₂₅Ge₀.₇₅, at the two atoms of one dimer (bare Si and bare Si)", "note": "Its own record lists a doubt.", "r²SCAN+rVV10": -1.32, "HSE06-D3(BJ)": -1.4, "rev-vdW-DF2": -1.11, "RPBE": -0.69}, {"member": "Si₀.₅Ge₀.₅, at the two atoms of one dimer (bare Si and bare Si)", "r²SCAN+rVV10": -1.37, "HSE06-D3(BJ)": -1.48, "rev-vdW-DF2": -1.18, "RPBE": -0.74}, {"member": "Si₀.₇₅Ge₀.₂₅, at the two atoms of one dimer (bare Si and bare Si)", "r²SCAN+rVV10": -1.41, "HSE06-D3(BJ)": -1.52, "rev-vdW-DF2": -1.23, "RPBE": -0.79}], "agreement": {"margin": 0.03, "all methods but RPBE": {"on_each_member's_sign": {"agree": 5, "disagree": 0}, "on_each_pair's_order": {"agree": 9, "disagree": 0, "too_close_to_tell": 1}}, "all methods": {"on_each_member's_sign": {"agree": 5, "disagree": 0}, "on_each_pair's_order": {"agree": 8, "disagree": 0, "too_close_to_tell": 2}}, "HSE06-D3(BJ) against r²SCAN+rVV10": {"on_each_member's_sign": {"agree": 5, "disagree": 0}, "on_each_pair's_order": {"agree": 9, "disagree": 0, "too_close_to_tell": 1}, "mean_difference": -0.102, "mean_absolute_difference_as_percent_of_the_mean_size": 7.9, "mean_absolute_difference_in_changes_between_members_as_percent_of_their_mean_size": 12.3}, "rev-vdW-DF2 against r²SCAN+rVV10": {"on_each_member's_sign": {"agree": 5, "disagree": 0}, "on_each_pair's_order": {"agree": 9, "disagree": 0, "too_close_to_tell": 1}, "mean_difference": 0.19, "mean_absolute_difference_as_percent_of_the_mean_size": 14.8, "mean_absolute_difference_in_changes_between_members_as_percent_of_their_mean_size": 16.0}, "RPBE against r²SCAN+rVV10": {"on_each_member's_sign": {"agree": 5, "disagree": 0}, "on_each_pair's_order": {"agree": 8, "disagree": 0, "too_close_to_tell": 2}, "mean_difference": 0.622, "mean_absolute_difference_as_percent_of_the_mean_size": 48.3, "mean_absolute_difference_in_changes_between_members_as_percent_of_their_mean_size": 13.6}}}, {"quantity": "the reaction energy, in eV", "methods_and_checks": ["Plane-wave PAW DFT on slabs in the DFT code, with no zero-point terms. A learned potential proposed the structures, r²SCAN+rVV10 converged them, and any other method is a single point on those. This sort of step missed our check against measurements. Against 3 measured activation energies of hydrides' and HCl's sticking on Si(001) and Ge(001), with zero-point terms added and the lowest of our mechanisms for each, r²SCAN+rVV10 was off by 0.33 eV on average (98% of their mean size), and too low in each. On the same structures the error was 0.26 eV (77%) in HSE06-D3(BJ), 0.21 eV (62%) in rev-vdW-DF2, 0.19 eV (57%) in RPBE. An apparent activation energy of sticking is only a rough measure of the saddle's energy from the gas. RPBE has no dispersion term, so can put a state that dispersion binds, as it does a large adsorbed molecule, far too high. The methods' agreement is therefore also counted without it."], "members": [{"member": "Ge, at the two atoms of one dimer (bare Ge and bare Ge)", "r²SCAN+rVV10": -1.57, "HSE06-D3(BJ)": -1.61, "rev-vdW-DF2": -1.2, "RPBE": -0.84}, {"member": "Si, at the two atoms of one dimer (bare Si and bare Si)", "r²SCAN+rVV10": -2.39, "HSE06-D3(BJ)": -2.42, "rev-vdW-DF2": -2.14, "RPBE": -1.74}, {"member": "Si₀.₂₅Ge₀.₇₅, at the two atoms of one dimer (bare Si and bare Si)", "note": "Its own record lists a doubt.", "r²SCAN+rVV10": -2.33, "HSE06-D3(BJ)": -2.34, "rev-vdW-DF2": -2.02, "RPBE": -1.67}, {"member": "Si₀.₅Ge₀.₅, at the two atoms of one dimer (bare Si and bare Si)", "r²SCAN+rVV10": -2.32, "HSE06-D3(BJ)": -2.34, "rev-vdW-DF2": -2.03, "RPBE": -1.66}, {"member": "Si₀.₇₅Ge₀.₂₅, at the two atoms of one dimer (bare Si and bare Si)", "r²SCAN+rVV10": -2.33, "HSE06-D3(BJ)": -2.36, "rev-vdW-DF2": -2.08, "RPBE": -1.7}], "agreement": {"margin": 0.03, "all methods but RPBE": {"on_each_member's_sign": {"agree": 5, "disagree": 0}, "on_each_pair's_order": {"agree": 7, "disagree": 0, "too_close_to_tell": 3}}, "all methods": {"on_each_member's_sign": {"agree": 5, "disagree": 0}, "on_each_pair's_order": {"agree": 7, "disagree": 0, "too_close_to_tell": 3}}, "HSE06-D3(BJ) against r²SCAN+rVV10": {"on_each_member's_sign": {"agree": 5, "disagree": 0}, "on_each_pair's_order": {"agree": 7, "disagree": 0, "too_close_to_tell": 3}, "mean_difference": -0.026, "mean_absolute_difference_as_percent_of_the_mean_size": 1.2, "mean_absolute_difference_in_changes_between_members_as_percent_of_their_mean_size": 4.2}, "rev-vdW-DF2 against r²SCAN+rVV10": {"on_each_member's_sign": {"agree": 5, "disagree": 0}, "on_each_pair's_order": {"agree": 7, "disagree": 0, "too_close_to_tell": 3}, "mean_difference": 0.294, "mean_absolute_difference_as_percent_of_the_mean_size": 13.4, "mean_absolute_difference_in_changes_between_members_as_percent_of_their_mean_size": 18.2}, "RPBE against r²SCAN+rVV10": {"on_each_member's_sign": {"agree": 5, "disagree": 0}, "on_each_pair's_order": {"agree": 7, "disagree": 0, "too_close_to_tell": 3}, "mean_difference": 0.666, "mean_absolute_difference_as_percent_of_the_mean_size": 30.4, "mean_absolute_difference_in_changes_between_members_as_percent_of_their_mean_size": 12.7}}}]}